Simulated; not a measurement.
{"series": "Al0.67Sc0.33N with 2 Mg on cation sites and 2 X on cation sites, in a cell of 48 formula units, stress-free", "what_changes": "the element X", "about": "These values are gathered from the members' own records, and the series may have further members that aren't given here. A pair of members is compared in the methods that have both. The methods disagree on it if two put it in opposite orders, each by more than any stated margin, and it's otherwise too close to tell if one is within that margin. Signs are counted likewise. A percentage is null where the mean size is within the margin. Agreement between methods doesn't show that they're right.", "quantities": [{"quantity": "the rock salt phase's energy over the wurtzite phase's, in meV per formula unit", "methods_and_checks": ["DFT, from structures that the learned potential PET-MAD proposed. Each semilocal functional has its own relaxations, and any other method is a single point on those of r²SCAN+rVV10. Rock salt's cations are always quasi-random. The nearest checks against measurements follow, for r²SCAN+rVV10. The dopant's share past which rock salt is lower than wurtzite, against where it first appears in films: 33% off on 4 values (mark 25%). This missed our marks. It's 49% against 35 to 40% in AlScN, 37% against 58% in ZnMgO, and 19% against 30% in AlCrN."], "members": [{"member": "Ti", "r²SCAN+rVV10": 59.4, "r²SCAN": 105.3, "PBEsol": -7.7, "LDA": -33.3, "HSE06": 71.0}, {"member": "Hf", "r²SCAN+rVV10": 63.7, "r²SCAN": 109.9, "PBEsol": -3.4, "LDA": -26.9, "HSE06": 74.7}, {"member": "Si", "r²SCAN+rVV10": 111.9, "r²SCAN": 157.2, "PBEsol": 37.3, "LDA": 13.0, "HSE06": 120.9}], "agreement": {"margin": 2.0, "all methods": {"on_each_member's_sign": {"agree": 1, "disagree": 2}, "on_each_pair's_order": {"agree": 3, "disagree": 0}}, "r²SCAN against r²SCAN+rVV10": {"on_each_member's_sign": {"agree": 3, "disagree": 0}, "on_each_pair's_order": {"agree": 3, "disagree": 0}, "mean_difference": 45.8, "mean_absolute_difference_as_percent_of_the_mean_size": 58.5, "mean_absolute_difference_in_changes_between_members_as_percent_of_their_mean_size": 1.7}, "PBEsol against r²SCAN+rVV10": {"on_each_member's_sign": {"agree": 1, "disagree": 2}, "on_each_pair's_order": {"agree": 3, "disagree": 0}, "mean_difference": -69.6, "mean_absolute_difference_as_percent_of_the_mean_size": 88.9, "mean_absolute_difference_in_changes_between_members_as_percent_of_their_mean_size": 14.3}, "LDA against r²SCAN+rVV10": {"on_each_member's_sign": {"agree": 1, "disagree": 2}, "on_each_pair's_order": {"agree": 3, "disagree": 0}, "mean_difference": -94.1, "mean_absolute_difference_as_percent_of_the_mean_size": 120.1, "mean_absolute_difference_in_changes_between_members_as_percent_of_their_mean_size": 15.8}, "HSE06 against r²SCAN+rVV10": {"on_each_member's_sign": {"agree": 3, "disagree": 0}, "on_each_pair's_order": {"agree": 3, "disagree": 0}, "mean_difference": 10.5, "mean_absolute_difference_as_percent_of_the_mean_size": 13.4, "mean_absolute_difference_in_changes_between_members_as_percent_of_their_mean_size": 5.0}}}, {"quantity": "the wurtzite phase's gap, in eV", "methods_and_checks": ["DFT, from structures that the learned potential PET-MAD proposed. Each semilocal functional has its own relaxations, and any other method is a single point on those of r²SCAN+rVV10. The gap counts a defect's level. The nearest checks against measurements follow. The HSE06 gap, against AlScN, AlBN, AlYN and ZnMgO films: 12% off on 13 values (mark 10%); the changes are 39% off; 7 of 8 go the right way. This missed our marks."], "members": [{"member": "Ti", "r²SCAN+rVV10": 2.92, "r²SCAN": 2.93, "PBEsol": 2.57, "LDA": 2.54, "HSE06": 3.8}, {"member": "Hf", "r²SCAN+rVV10": 3.43, "r²SCAN": 3.46, "PBEsol": 2.98, "LDA": 2.94, "HSE06": 4.25}, {"member": "Si", "r²SCAN+rVV10": 3.48, "r²SCAN": 3.51, "PBEsol": 3.03, "LDA": 3.0, "HSE06": 4.36}], "agreement": {"margin": 0.03, "all methods": {"on_each_member's_sign": {"agree": 3, "disagree": 0}, "on_each_pair's_order": {"agree": 3, "disagree": 0}}, "r²SCAN against r²SCAN+rVV10": {"on_each_member's_sign": {"agree": 3, "disagree": 0}, "on_each_pair's_order": {"agree": 3, "disagree": 0}, "mean_difference": 0.0233, "mean_absolute_difference_as_percent_of_the_mean_size": 0.7, "mean_absolute_difference_in_changes_between_members_as_percent_of_their_mean_size": 3.6}, "PBEsol against r²SCAN+rVV10": {"on_each_member's_sign": {"agree": 3, "disagree": 0}, "on_each_pair's_order": {"agree": 3, "disagree": 0}, "mean_difference": -0.417, "mean_absolute_difference_as_percent_of_the_mean_size": 12.7, "mean_absolute_difference_in_changes_between_members_as_percent_of_their_mean_size": 17.9}, "LDA against r²SCAN+rVV10": {"on_each_member's_sign": {"agree": 3, "disagree": 0}, "on_each_pair's_order": {"agree": 3, "disagree": 0}, "mean_difference": -0.45, "mean_absolute_difference_as_percent_of_the_mean_size": 13.7, "mean_absolute_difference_in_changes_between_members_as_percent_of_their_mean_size": 19.6}, "HSE06 against r²SCAN+rVV10": {"on_each_member's_sign": {"agree": 3, "disagree": 0}, "on_each_pair's_order": {"agree": 3, "disagree": 0}, "mean_difference": 0.86, "mean_absolute_difference_as_percent_of_the_mean_size": 26.2, "mean_absolute_difference_in_changes_between_members_as_percent_of_their_mean_size": 10.7}}}, {"quantity": "the barrier to uniform reversal by the layered hexagonal structure, in meV per formula unit", "methods_and_checks": ["DFT, from structures that the learned potential PET-MAD proposed. Each semilocal functional has its own relaxations, and any other method is a single point on those of r²SCAN+rVV10. A barrier is its top over the starting state, so it leaves out the larger climb from any lower structure on the way. Barriers have no measured values. The nearest checks against measurements follow, for r²SCAN+rVV10. The steepest slope of a uniform reversal's energy against its polarisation, in stress-free cells, against alloy films' coercive fields: 4.0 times as large on 9 values (mark 50%). This missed our marks. In clamped AlScN it's 6 times. Films switch by nuclei and moving walls. That slope's relative changes, against those of coercive fields: the changes are 39% off; 12 of 14 go the right way. This met our marks."], "members": [{"member": "Ti", "r²SCAN+rVV10": 53.2, "r²SCAN": 61.9, "PBEsol": 30.7, "LDA": 23.6, "HSE06": 52.8}, {"member": "Hf", "note": "Its own record lists a doubt. The free path reaches the same state as the route by the layered hexagonal structure over a lower top whose rows are also in step, so that band's barrier may be only an upper bound. The rest of the free path needn't be uniform, though.", "r²SCAN": 62.1, "PBEsol": 28.9, "LDA": 22.1, "HSE06": 51.9}, {"member": "Si", "r²SCAN+rVV10": 82.9, "r²SCAN": 92.1, "PBEsol": 55.1, "LDA": 48.0, "HSE06": 82.0}]}, {"quantity": "the barrier on the lowest free path found, in meV per formula unit", "methods_and_checks": ["DFT, from structures that the learned potential PET-MAD proposed. Each semilocal functional has its own relaxations, and any other method is a single point on those of r²SCAN+rVV10. A barrier is its top over the starting state, so it leaves out the larger climb from any lower structure on the way. On a free path the rows of atoms needn't reverse in step, so its barrier depends on the cell's size. The main method is r²SCAN+rVV10. The other methods have only the saddle that is highest in the main one. Barriers have no measured values. The nearest checks against measurements follow, for r²SCAN+rVV10. The steepest slope of a uniform reversal's energy against its polarisation, in stress-free cells, against alloy films' coercive fields: 4.0 times as large on 9 values (mark 50%). This missed our marks. In clamped AlScN it's 6 times. Films switch by nuclei and moving walls. That slope's relative changes, against those of coercive fields: the changes are 39% off; 12 of 14 go the right way. This met our marks."], "members": [{"member": "Ti", "note": "Its own record lists a doubt. In r²SCAN no saddle was found near the free path's top, so it has no value there.", "r²SCAN+rVV10": 41.5, "PBEsol": 21.6, "LDA": 15.4, "HSE06": 41.4}, {"member": "Hf", "note": "Its rows are in step at its top. Its own record lists a doubt. In r²SCAN, PBEsol and LDA no saddle was found near the free path's top, so it has no value there.", "r²SCAN+rVV10": 45.2, "HSE06": 44.0}, {"member": "Si", "note": "Its own record lists a doubt. In LDA no saddle was found near the free path's top, so it has no value there.", "r²SCAN+rVV10": 61.8, "r²SCAN": 59.4, "PBEsol": 60.4, "HSE06": 59.7}], "agreement": {"margin": 2.0, "all methods": {"on_each_member's_sign": {"agree": 3, "disagree": 0}, "on_each_pair's_order": {"agree": 3, "disagree": 0}}, "HSE06 against r²SCAN+rVV10": {"on_each_member's_sign": {"agree": 3, "disagree": 0}, "on_each_pair's_order": {"agree": 3, "disagree": 0}, "mean_difference": -1.13, "mean_absolute_difference_as_percent_of_the_mean_size": 2.3, "mean_absolute_difference_in_changes_between_members_as_percent_of_their_mean_size": 9.9}, "PBEsol against r²SCAN+rVV10": {"on_each_member's_sign": {"agree": 2, "disagree": 0}, "on_each_pair's_order": {"agree": 1, "disagree": 0}, "mean_difference": -10.6, "mean_absolute_difference_as_percent_of_the_mean_size": 20.6, "mean_absolute_difference_in_changes_between_members_as_percent_of_their_mean_size": 91.1}}}, {"quantity": "the polarisation that reverses by the layered hexagonal structure, in μC/cm²", "methods_and_checks": ["DFT, from structures that the learned potential PET-MAD proposed. Each semilocal functional has its own relaxations, and any other method is a single point on those of r²SCAN+rVV10. The nearest checks against measurements follow, for r²SCAN+rVV10. The polarisation, against the remanent one of AlScN, AlBN, AlYN, AlGdN, GaScN and ZnMgO films: 7% off on 15 values (mark 10%); the changes are 37% off; 6 of 6 go the right way. This met our marks."], "members": [{"member": "Ti", "r²SCAN+rVV10": 106.8, "r²SCAN": 108.1, "PBEsol": 103.8, "LDA": 102.6}, {"member": "Hf", "r²SCAN+rVV10": 103.8, "r²SCAN": 105.3, "PBEsol": 100.4, "LDA": 98.4}, {"member": "Si", "r²SCAN+rVV10": 111.7, "r²SCAN": 112.4, "PBEsol": 109.9, "LDA": 110.2}], "agreement": {"margin": 0.3, "all methods": {"on_each_member's_sign": {"agree": 3, "disagree": 0}, "on_each_pair's_order": {"agree": 3, "disagree": 0}}, "r²SCAN against r²SCAN+rVV10": {"on_each_member's_sign": {"agree": 3, "disagree": 0}, "on_each_pair's_order": {"agree": 3, "disagree": 0}, "mean_difference": 1.17, "mean_absolute_difference_as_percent_of_the_mean_size": 1.1, "mean_absolute_difference_in_changes_between_members_as_percent_of_their_mean_size": 10.1}, "PBEsol against r²SCAN+rVV10": {"on_each_member's_sign": {"agree": 3, "disagree": 0}, "on_each_pair's_order": {"agree": 3, "disagree": 0}, "mean_difference": -2.73, "mean_absolute_difference_as_percent_of_the_mean_size": 2.5, "mean_absolute_difference_in_changes_between_members_as_percent_of_their_mean_size": 20.3}, "LDA against r²SCAN+rVV10": {"on_each_member's_sign": {"agree": 3, "disagree": 0}, "on_each_pair's_order": {"agree": 3, "disagree": 0}, "mean_difference": -3.7, "mean_absolute_difference_as_percent_of_the_mean_size": 3.4, "mean_absolute_difference_in_changes_between_members_as_percent_of_their_mean_size": 49.4}}}]}